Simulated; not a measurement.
{"fragment": "Cu(cyclo[CH2CH2CHCHCH2CHCHCH])", "formula": "CuC8H11", "face": "θ-CuAl₂(101)", "about": "Part of a network of reactions for the thermal atomic layer deposition of CuAl2 on itself. The slab was cut from the crystal at rev-vdW-DF2's lattice (a = 6.044, c = 4.870 Å), and is 6.3 Å thick, with its lowest 42% of atoms held and Al and Cu outermost. In rev-vdW-DF2 its surface energy is 20% above that of the lowest face that was tried, (001), at chemical potentials midway between those of the film's equilibria with its two neighbouring solids. In rev-vdW-DF2's tests of this slab with Cl, CO and an adatom, a finer k-mesh than the energies' moved an energy of adsorption by up to 0.03 eV (2.5%), a wider cell (where the site was the same) by 0.01 eV (1.1%), and more held layers by 0.11 eV (10.4%), where the percentages are of those energies' mean size. By rev-vdW-DF2's static energies this ending would take up more Al even at the film's Al-poor limit, so a lone fragment here binds to a face that would probably be partly covered. The film is taken to be this form of the crystal, though it may grow in another, or be amorphous.", "method": "Plane-wave PAW DFT. rev-vdW-DF2 made the structures and vibrations, from starts that learned potentials proposed, and r²SCAN+rVV10, optB88-vdW and RPBE are single points on those structures. optB88-vdW is close kin to rev-vdW-DF2, so their agreement shows little, and RPBE has no dispersion, so it binds large fragments too weakly. A star marks what is adsorbed. Each fragment is alone in its cell on a clean face, where a film that grows is crowded and rough. Energies are electronic, with no zero-point energy unless they say so. The slab is Al48Cu24, with its lowest 30 atoms held, in a cell of 1.41 nm² by 25 Å, with a dipole correction. Its k-mesh is 2×2 shifted for structures and 3×3 shifted for energies, which are extrapolated from a Gaussian smearing of 0.2 eV. Each energy had a search for lower electronic states. rev-vdW-DF2's also tested for a magnet, and the other methods have spin only where it found one. Free molecules and solids were relaxed in rev-vdW-DF2 too, in cells and meshes of their own, and each method has one cutoff for them and the slab. Atoms count as bonded within 1.22 times the sum of their covalent radii plus 0.1 Å, and hollows of different stacking aren't told apart. Wavenumbers are with the slab held still, so by the reduced mass the stretch of a bond to one of its atoms is too low, by up to about half where that atom is much the lighter.", "search": "The learned potential PET-MAD relaxed 112 starts, which were made by docking it at random sites. It then tried 96 changes to the lowest. Another learned potential relaxed 144 more starts. DFT relaxed 5 of the proposed structures.", "known_errors": ["Against 9 binding energies of H, O and small molecules on Ru, Rh and Ir, derived from measurements, the mean absolute error was 0.33 eV (29% of the mean size) in rev-vdW-DF2, 0.49 (43%) in r²SCAN+rVV10, 0.33 (29%) in optB88-vdW and 0.29 (25%) in RPBE. In rev-vdW-DF2, all of them were too strong. RPBE's error is mostly that of NH₃ and two alkanes, which it binds too weakly or not at all. In rev-vdW-DF2, 7 differences between them of over 0.2 eV (0.61 on average) were 25% off, and 100% had the right sign. So rev-vdW-DF2 missed our pass mark (0.2 eV and 25%, with differences under 50% off and 85% right in sign). Trends between faces are barely tested. No measured case had a halogen, a precursor or a large ligand, or was on Mo or a compound.", "In all 26 whole reactions that were checked against tabulated enthalpies (of metal halides, carbonyls and RuO₄), all four methods put the way from the gaseous precursor to the film too far uphill, by a mean 1.6 to 1.9 eV a molecule (47% to 57% of the mean size). Their spread doesn't show this error, and how it's shared among the steps is unknown.", "A random 75 early fragments were searched again, about three times as hard and from another seed. In rev-vdW-DF2 that found a state over 0.1 eV lower (3% of a mean formation energy) in 6 of them, by at most 0.8 eV. The larger ones among them had had about 50 to 65 starts on PET-MAD, where later ones have 112."], "first_starts_that_became_something_else_on_PET-MAD": {"Cu([CH]1[CH][CH]2[CH2][CH2][CH]2[CH][CH2]1)*": 1, "Cu([CH]1[CH][CH]2[CH2][CH]2[CH][CH2][CH2]1)*": 1}, "formation_energy_eV": {"reaction": "Cu(solid) + 8 CH4(g) → Cu(cyclo[CH2CH2CHCHCH2CHCHCH])* + 10.5 H2(g)", "rev-vdW-DF2": 7.79, "r²SCAN+rVV10": 8.65, "optB88-vdW": 7.68, "RPBE": 9.96, "range": "2.28 eV, 27% of their mean size (0.97 eV without RPBE)", "signs": "agree"}, "in_rev-vdW-DF2": {"bonded": "Cu to 5 Al and 1 Cu; C to 1 Al", "bonds_to_the_slab_Å": {"Cu1–Al(s)": [2.43, 2.61, 2.64, 2.69, 2.72], "Cu1–Cu(s)": [2.63], "C4–Al(s)": [2.08]}, "own_bonds_Å": {"C2–C4": 1.48, "C4–C6": 1.53, "Cu1–C9": 2.25, "C6–C9": 1.51, "Cu1–C11": 2.27, "C9–C11": 1.38, "C11–C13": 1.5, "C13–C16": 1.55, "C2–C19": 1.35, "C16–C19": 1.51}, "bader_charge_e": -1.29, "bader_charges_e": {"Cu1": -0.65, "C2": -0.06, "C4": -0.54, "C6": 0.04, "C9": -0.11, "C11": -0.1, "C13": 0.03, "C16": 0.05, "C19": -0.05}, "work_function_eV": {"clean": 4.6, "with_it": 4.12}, "d_band_centre_of_the_bonded_atoms_when_clean_eV": -3.3, "largest_move_of_a_slab_atom_Å": 0.27, "poses_and_their_eV_above_it_on_the_structures_mesh": [["Cu to 5 Al and 1 Cu; C to 1 Al", 0.0], ["Cu to 5 Al and 1 Cu; C to 1 Al", 0.03], ["Cu to 5 Al and 1 Cu; C to 1 Cu; C to 1 Al", 0.04], ["Cu to 5 Al and 1 Cu; C to 1 Al; C to 1 Cu", 0.12]], "structure_Å": "Cu1 0.00 0.00 0.35; C2 -3.20 -1.99 2.78; H3 -4.08 -2.60 2.54; C4 -1.98 -2.41 2.06; H5 -2.06 -3.50 1.89; C6 -0.60 -2.15 2.68; H7 -0.67 -2.28 3.78; H8 0.07 -2.94 2.33; C9 0.11 -0.84 2.43; H10 1.20 -0.92 2.42; C11 -0.39 0.44 2.54; H12 0.36 1.23 2.57; C13 -1.78 0.87 2.93; H14 -1.72 1.94 3.20; H15 -2.47 0.83 2.06; C16 -2.43 0.08 4.09; H17 -1.64 -0.34 4.74; H18 -2.97 0.79 4.73; C19 -3.41 -0.98 3.65; H20 -4.42 -0.89 4.06; Al(s) 0.51 0.41 -1.99; Al(s) -1.53 1.85 -0.67; Al(s) 1.51 -2.01 -0.70; Cu(s) 2.53 0.30 -0.29; Al(s) 1.18 2.39 -0.03; Al(s) -2.07 -1.62 0.13"}, "run_times": ["a search for a fragment's poses with the learned potential PET-MAD (92 atoms): 720 s on 16 vCPUs (Intel Xeon).", "relaxations with a learned potential, and not DFT (92 atoms): 12 s on one shared H100.", "rev-vdW-DF2 relaxation of a slab, 6 runs (72 to 92 atoms): 53 to 570 s each on 16 vCPUs (AMD EPYC, Intel Xeon).", "rev-vdW-DF2 single point on a slab, with a search for lower electronic states, 4 runs (72 to 92 atoms): 18 to 376 s each on 16 vCPUs (AMD EPYC, Intel Xeon).", "r²SCAN+rVV10 single point on a slab, with a search for lower electronic states, 2 runs (72 to 92 atoms): 150 to 322 s each on 16 vCPUs (AMD EPYC, Intel Xeon).", "optB88-vdW single point on a slab, with a search for lower electronic states, 2 runs (72 to 92 atoms): 32 to 55 s each on 16 vCPUs (AMD EPYC, Intel Xeon).", "RPBE single point on a slab, with a search for lower electronic states, 2 runs (72 to 92 atoms): 27 to 147 s each on 16 vCPUs (AMD EPYC, Intel Xeon).", "rev-vdW-DF2 force constants of an adsorbate by finite differences in the DFT code, 4 runs (92 atoms): 601 to 1,381 s each on 16 vCPUs (Intel Xeon)."]}